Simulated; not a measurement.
{"formula": "Cu2MgSiS4", "space_group": "Pmn2_1", "property": "an insulator's band gap by Slater's half-occupation idea, a semilocal stand-in for GW", "method": {"name": "the DFT-1/2 method, starting from the crystal as relaxed in r²SCAN", "program": "VASP 6.6.1; Quantum ESPRESSO 7.5 for the free atoms' tabulated potentials", "run_in": "PBEsol-1/2", "in_general": "Ferreira, Marques and Teles's method (2008) adds to PBEsol the change in an atom's potential on losing half an electron, cut off to give the widest gap. It is self-consistent, without spin–orbit coupling. Against Tran and Blaha's measured gaps (2017), ours average 0.3 eV too wide for 32 semiconductors (at worst 1.0), and too narrow for five wide-gap oxides (0.5), seven wide-gap halides (1.0), and copper(I) oxide and halides (0.9). Quantum ESPRESSO's atomic code gives that change in the potential, and VASP the levels. Our own scripts trim the change, add it to the PAW data, choose the shells and radii, and find the band edges.", "caveats": ["The compounds of copper(I) that we compared with measurement have much Cu d at the top too. On average the gaps of three halides and an oxide came out 0.9 eV too narrow, and those of six chalcopyrites with S, Se or Te 0.3 eV.", "Its base functional and its rule for d shells were kept here partly because the alternatives overshot measured gaps further, and this crystal may have been among those compared."]}, "notes": ["In plain PBEsol, the valence top's projection on the atoms' orbitals is 65% Cu d and 33% S p. Half an electron was taken from each of Cu 3d and S 3p."], "structure": {"cell": {"a": 7.543, "b": 6.406, "c": 6.17}, "sites": [["Cu", "4b", 0.2479, 0.1766, 0], ["Mg", "2a", 0, 0.3439, 0.4897], ["Si", "2a", 0, 0.678, 0.9919], ["S", "2a", 0, 0.3587, 0.889], ["S", "2a", 0, 0.6953, 0.3389], ["S", "4b", 0.2284, 0.8379, 0.8691]], "relaxed_in": "r²SCAN", "starting_structure": "a measured one from the Crystallography Open Database"}, "values": {"band_gap_in_PBEsol-1/2_in_eV": 3.05, "excess_of_the_least_direct_gap_over_the_band_gap_in_PBEsol-1/2_in_eV": 0}, "notes_on_the_results": {"notes": ["Band gap in PBEsol-1/2, by VASP, on the structure that r²SCAN gave: 3.05 eV, direct, at Γ.", "The radii were scanned on a coarser k-mesh, where plain PBEsol gives a gap of 1.69 eV. Each shell was scanned with the other kept shells corrected. With Cu 3d's potential cut off at 1.18, 1.38 and 1.61 Å, the gap is 3.01, 3.05 and 3.02 eV, against 2.05 without it, so 1.39 Å was taken, at the peak of a curve through those. With S 3p's potential cut off at 1.56, 1.82 and 2.13 Å, the gap is 2.93, 3.05 and 2.93 eV, against 2.34 without it, so 1.82 Å was taken.", "With the correction, the projection is 65% Cu d and 33% S p at the valence top, and 43% S s, 24% Si s, 13% S p and 12% Cu s at the conduction bottom. The compounds of copper(I) that we compared with measurement have much Cu d at the top too. On average the gaps of three halides and an oxide came out 0.9 eV too narrow, and those of six chalcopyrites with S, Se or Te 0.3 eV.", "Band gap in r²SCAN itself, by our DFT code in the ground state: 2.22 eV, direct, at Γ."]}, "run_times": {"this_calculation": ["VASP, PBEsol-1/2 ground state and band-edge search, with the coarser runs that choose the correction (16 atoms, 36 k-points): 5.5 min on 16 vCPUs (AMD EPYC)."]}}